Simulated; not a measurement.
{"formula": "NaTlF4", "space_group": "P3_121", "property": "spin–orbit splittings at the band edges", "method": {"name": "r²SCAN with spin–orbit coupling", "program": "dft", "known_error": "In our tests on 11 semiconductors with no atom heavier than tellurium, r²SCAN's split-off energies were typically 5% under the measured ones (in Carrier and Wei, arXiv:cond-mat/0403409), while its gaps are usually too narrow, and its spin splittings have had only one test against measurement (Sakano et al., arXiv:1205.3005)."}, "notes": ["The bands, and so the gap, were made self-consistent with spin–orbit coupling, with no atom moved.", "Coordinates of k are in the reciprocal axes of the conventional cell.", "The remaining notes are on the crystal's structure and ground state.", "The gap of a halide in r²SCAN is typically 25 to 35% too narrow, by our tests."], "structure": {"cell": {"a": 7.622, "c": 9.476}, "sites": [["Na", "6c", 0.1703, 0.5023, 0.3227], ["Tl", "3a", 0.1733, 0, "1/3"], ["Tl", "3a", 0.66, 0, "1/3"], ["F", "6c", 0.0051, 0.155, 0.4148], ["F", "6c", 0.0208, 0.6902, 0.4207], ["F", "6c", 0.1466, 0.4822, 0.5732], ["F", "6c", 0.1845, 0.4881, 0.072]], "relaxed_in": "r²SCAN", "starting_structure": "a calculated one from the Materials Cloud three-dimensional crystals database, as copied in the data set Massive Atomic Diversity"}, "values": {"r²SCAN_gap_without_the_coupling_eV": 3.02, "r²SCAN_gap_with_the_coupling_eV": 3.01, "valence_top_at": "near k = (0, 0.42, 0.42)", "conduction_bottom_at": "Γ", "valence_spin_splitting_meV": 4, "valence_spin_splitting_coefficient_α_eV_Å": "under 0.05", "conduction_spin_splitting_meV": 0, "conduction_spin_splitting_coefficient_α_eV_Å": "under 0.05"}, "ground_state": {"method": "r²SCAN", "program": "dft", "energy_above_hull_meV_per_atom": 0, "magnetic_order": "none"}, "notes_on_the_results": {"notes": ["Without the coupling, neither edge is a threefold level that lies clear of the other bands, so no split-off energy is given.", "Spins at the valence edge: the band's two branches lie 3.9 meV apart. The edge lies 0.097 Å⁻¹ from L, where time reversal makes them meet, and 2.6 meV higher than the band there. Near L they have no splitting that is linear in k, or one with a coefficient under 0.05 eV Å. The fit gives about 0.029, which is too small to be resolved here.", "Spins at the conduction edge: the band's two branches lie within 1 meV of each other. Near Γ they have no splitting that is linear in k, or one with a coefficient under 0.05 eV Å. The fit gives about 0.005, which is too small to be resolved here."]}, "run_times": {"this_property": ["r²SCAN+SOC single point with band energies (36 atoms, 18 k-points, with a search for the band edges over many further k-points): 95 s on 16 vCPUs (AMD EPYC)."]}}